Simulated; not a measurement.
{"formula": "HgCd3Te4", "space_group": "P-4m2", "property": "point defect", "of": {"defect": "F on Te's site", "site": ["Te", "2g", 0, 0.5, 0.1256]}, "method": {"name": "HSE06 supercell at one k-point, with the atoms held where r²SCAN+rVV10 left them after a search in PBEsol, and corrected for its size", "program": "VASP 6.6.1, with our DFT code for the band gap and the permittivities, and pydefect 0.10.1 for the correction", "known_error": "Twenty donors' levels were 0.13 eV from measured ones on average, but the eight deeper than 0.1 eV were 0.3 off and the worst 1.2."}, "notes": ["Only the nearest neighbours are listed, so longer bonds may be left out.", "The remaining notes are on the crystal's structure and ground state.", "The ground state's two gaps alone don't show whether spin–orbit coupling has inverted the bands.", "Without spin–orbit coupling, a narrow gap in r²SCAN+rVV10 of a compound of Sb, Te, Hg or Tl can be too wide as well as too narrow.", "With spin–orbit coupling a gap in r²SCAN+rVV10 is usually too narrow, unless the bands are inverted, so it needn't be nearer the real one than the gap without."], "caution": "Some of these results are doubtful; see the notes after them.", "values": {"host_band_gap_eV": 1.11, "stable_charges": [1, -1], "further_charges_may_be_stable": true, "transition_levels": [{"charges": "+1/-1", "above_valence_band_eV": 1.07, "below_conduction_band_eV": 0.04}]}, "structure": {"cell": {"a": 4.611, "c": 13.03}, "sites": [["Hg", "1a", 0, 0, 0], ["Cd", "1d", 0, 0, 0.5], ["Cd", "2f", 0.5, 0.5, 0.2501], ["Te", "2g", 0, 0.5, 0.1256], ["Te", "2g", 0, 0.5, 0.625]], "relaxed_in": "r²SCAN+rVV10", "starting_structure": "a calculated one from the Alexandria database"}, "ground_state": {"method": "r²SCAN+rVV10", "program": "our DFT code", "energy_above_hull_meV_per_atom": 3, "magnetic_order": "none"}, "notes_on_the_results": {"notes": ["Charges from +1 to −1 were calculated, in a supercell of 48 atoms whose images lie 10.3 Å apart. There, at one mean-value k-point, away from Γ, VASP relaxed ten defect structures with PBEsol, and then, with r²SCAN+rVV10, the best at each charge that the defect held. A relaxation stops, often at its first step in the second functional, once it is predicted to gain under 4 meV more in the first or 8 meV in the second, and that gain is counted. One that runs out of steps may have up to 50 meV left. The size correction (after Kumagai and Oba) uses a static permittivity of 12.3 to 13.4 by axis. Of two sites it is on the one that is lowest at a charge of +1, by 0.81 eV in PBEsol. Its other charges were started only there, and on another site its levels may differ.", "VASP then ran HSE06 on three of the defect's structures and on the perfect cell, with the atoms held. Those are the states that were stable in r²SCAN or might become so, and the hybrid hasn't tested any other charge. The valence-band top is the perfect cell's highest level, moved by r²SCAN's step from its k-point to the true top, and the gap of 1.1 eV is HSE06's by our DFT code. These values leave out spin–orbit coupling, which narrows the ground state's gap by 0.25 eV.", "As the Fermi level rises through the gap, the defect's charge goes from +1 to −1. (+1/−1) lies 1.07 eV above the valence-band top and 0.04 eV below the conduction-band bottom. It takes more than one electron at once, but there the charge 0 lies 0.04 eV higher by a hydrogen-like estimate, so near that a negative U isn't shown.", "Counting from the valence-band top, the study from r²SCAN+rVV10's energies, in the same gap, has (+1/−1) at 0.77 eV.", "At a charge of +1, it has 2 Cd at 2.20 Å, where Te had 2 Cd at 2.82 Å and 2 Hg at 2.83 Å (of which 2 Hg are now 4.11 Å away), and lies 0.9 Å off the site. At a charge of −1, it has 2 Cd at 2.20 Å and 1 Hg at 2.79 Å, where Te had 2 Cd at 2.82 Å and 2 Hg at 2.83 Å (of which 1 Hg is now 3.80 Å away), and lies 1.4 Å off the site, and one Hg atom has moved 1.8 Å towards the defect's site.", "The level (+1/−1) lies so near the conduction-band bottom that the charge −1 may not be stable."]}, "run_times": {"this_property": ["Our DFT code, r²SCAN single point, 2 runs (8 atoms): 8 s (32 k-points) and 12 s (128 k-points) on 4 vCPUs (AMD EPYC).", "Our DFT code, r²SCAN single point with band energies, 3 runs (8 atoms): from 11 s (100 k-points, bands at 3 k-points) to 29 s (100 k-points, bands at 63 k-points) on 4 vCPUs (AMD EPYC), summing to 52 s.", "Our DFT code, HSE06 single point (8 atoms, 50 k-points): 45 s on 16 vCPUs (AMD EPYC).", "Our DFT code, r²SCAN DFPT Γ-point phonons, permittivity and Born charges with their ground state (8 atoms, 128 k-points, further k-points of its own for the field's response): 83 s on 16 vCPUs (AMD EPYC).", "pydefect, finite-size charge corrections, 11 runs: 2 to 3 s each on 4 vCPUs, summing to 24 s.", "Its runs, timed or not, include those on the perfect crystal, and the semilocal search for the defect's structures."]}}